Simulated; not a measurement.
{"formula": "BiZnO3", "space_group": "R3", "property": "electric field gradients and quadrupole couplings", "method": {"name": "r²SCAN", "program": "dft", "known_error": "In our tests on 74 crystals, 83 quadrupole couplings of various elements lay typically 10% from the measured ones, and within 25% four times in five, though small ones can be far off."}, "notes": ["The gradients are for atoms at rest. Vzz is the tensor's principal value of largest size. A coupling is the size of eQVzz/h, for the isotope's tabulated quadrupole moment Q (Stone, IAEA, INDC(NDS)-0833, 2021, and for Bi arXiv:2503.19488). A site's number counts its element's sites in the structure's order. The gradients are calculated with harder PAW data than usual, which can change the gradients at elements other than Bi by about a tenth.", "Spin–orbit coupling is left out, which can move the gradients at and beside Bi. In our tests it moved some heavy elements' by next to nothing, and Bi's in Bi₂Se₃ by over half.", "The remaining notes are on the crystal's structure and ground state.", "The gap of an oxide of Zn, Cd, In or tetravalent Sn in r²SCAN is often half the real one."], "caution": "The crystal's structure or ground state is in some doubt; see the notes after the results.", "structure": {"cell": {"a": 5.568, "c": 14.167}, "sites": [["Bi", "3a", 0, 0, 0], ["Bi", "3a", 0, 0, 0.2759], ["Zn", "3a", 0, 0, 0.4895], ["Zn", "3a", 0, 0, 0.771], ["O", "9b", 0.0138, 0.3126, 0.8756], ["O", "9b", 0.0292, 0.6181, 0.0458]], "relaxed_in": "r²SCAN", "starting_structure": "a calculated one from the Alexandria database"}, "values": {"sites": {"Bi1": {"Vzz_1e21_V_per_m2": 21.8, "asymmetry": 0.0, "Vzz_axis": "along c", "isotope": "209Bi", "quadrupole_coupling_size_MHz": 223, "highest_NQR_line_MHz": 37.1}, "Bi2": {"Vzz_1e21_V_per_m2": 7.22, "asymmetry": 0.0, "Vzz_axis": "along c", "isotope": "209Bi", "quadrupole_coupling_size_MHz": 73.7, "highest_NQR_line_MHz": 12.3}, "Zn1": {"Vzz_1e21_V_per_m2": 2.05, "asymmetry": 0.0, "isotope": "67Zn", "quadrupole_coupling_size_MHz": 6.04, "highest_NQR_line_MHz": 1.81}, "Zn2": {"Vzz_1e21_V_per_m2": 3.28, "asymmetry": 0.0, "isotope": "67Zn", "quadrupole_coupling_size_MHz": 9.67, "highest_NQR_line_MHz": 2.9}, "O1": {"Vzz_1e21_V_per_m2": 9.27, "asymmetry": 0.57, "isotope": "17O", "quadrupole_coupling_size_MHz": 5.74, "highest_NQR_line_MHz": 1.63}, "O2": {"Vzz_1e21_V_per_m2": 7.17, "asymmetry": 0.39, "isotope": "17O", "quadrupole_coupling_size_MHz": 4.44, "highest_NQR_line_MHz": 1.29}}}, "ground_state": {"method": "r²SCAN", "program": "dft", "energy_above_hull_meV_per_atom": 116, "magnetic_order": "none"}, "notes_on_the_results": {"notes": ["By Löwdin's projections, Bi1's p orbital along the axis of Vzz holds 0.53 electrons, and the two across it 0.55 each on average; Bi2's p orbital along the axis of Vzz holds 0.58 electrons, and the two across it 0.58 each on average. These counts move charge from anions to cations, so they compare only between sites with like neighbours, and to about 0.03 electron. In our tests an imbalance of under 0.2 electron followed the gradient poorly.", "The remaining notes are on the crystal's structure and ground state.", "Another structure of this formula, one from the Materials Project in space group P2_1/c, lies 21 meV per atom below the crystal."]}, "run_times": {"this_property": ["r²SCAN single point with electric field gradients (10 atoms, 7×7×7 k-mesh, 800 eV cutoff): 38 s on 4 vCPUs (AMD EPYC).", "r²SCAN single point (10 atoms, 7×7×7 k-mesh): 12 s on 4 vCPUs (AMD EPYC).", "Together these used 3.3 vCPU-minutes."]}}